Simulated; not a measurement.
{"formula": "Cs4AgBr3", "space_group": "Cmmm", "property": "refractive index and optical absorption", "method": {"name": "r²SCAN+rVV10 by independent particles, moved to HSE06's gap, without excitons, local fields, phonons or spin–orbit coupling", "program": "dft", "known_error": "In our tests on 54 crystals with direct gaps over 1.2 eV, it missed the refractive index measured below the gap by 3% on average, while Abbe numbers were about a quarter too high, and absorption near the edge was often only half the measured."}, "notes": ["The onsets share the error of HSE06's gap. In our tests on 80 compounds of Cu or Ag, HSE06 missed the measured gap by 0.35 eV on average, and was usually too narrow.", "Coordinates of k are in the reciprocal axes of the conventional cell.", "The remaining notes are on the crystal's structure and ground state.", "r²SCAN+rVV10 puts Cu's and Ag's filled d levels too high, so such a compound's gap is typically 1 to 2 eV too narrow, and can close."], "values": {"refractive_index_at_long_wavelengths": 1.8, "electronic_permittivity": 3.24, "refractive_index_at_589_nm": 1.95, "refractive_index_at_589_nm_by_polarisation": {"along a": 1.93, "along b": 1.92, "along c": 2.01}, "birefringence_at_long_wavelengths": 0.019, "birefringence_at_589_nm": 0.085, "abbe_number": null, "onset_of_direct_absorption_at_1_per_μm_eV": 2.73, "onset_above_band_gap_eV": 0.12, "onset_of_direct_absorption_at_10_per_μm_eV": 2.74, "direct_absorption_at_589_nm_per_μm": 0, "efficiency_of_an_ideal_solar_cell_0.5_μm_thick_by_direct_absorption_percent": 7.9}, "structure": {"cell": {"a": 10.33, "b": 14.549, "c": 5.127}, "sites": [["Cs", "4g", 0.2434, 0, 0], ["Cs", "4j", 0, 0.2474, 0.5], ["Ag", "2c", 0.5, 0, 0.5], ["Br", "2d", 0, 0, 0.5], ["Br", "4e", 0.25, 0.25, 0]], "relaxed_in": "r²SCAN+rVV10", "starting_structure": "a calculated one from the Alexandria database"}, "ground_state": {"method": "r²SCAN+rVV10", "program": "dft", "energy_above_hull_meV_per_atom": 96, "magnetic_order": "none"}, "notes_on_the_results": {"notes": ["Every transition is moved up by 0.27 eV, which makes the least direct gap 2.73 eV, as in HSE06. The band gap in HSE06 is 2.61 eV, and without phonons nothing is absorbed between the two.", "The transition across r²SCAN+rVV10's least direct gap, at the zone-boundary point k = (0, 0, 0.5), is allowed: its Kane energy 2|p|²/m is 1.35 eV, as a mean over polarisations (0.00 along a, 0.00 along b and 4.1 along c).", "Some polarisation reaches 1 per μm at 2.73 eV, and at 2.95 eV all of them do, a spread of 0.22 eV. By axis, it is first reached at 2.93 eV along a, 2.95 eV along b and 2.73 eV along c.", "Up to 10 eV, the mean ε₂, smoothed by 0.1 eV, has peaks of 4.7 at 3.5 eV, 2.0 at 6.0 eV and 2.3 at 9.5 eV.", "The mean index rises by 0.2384 from 656 to 486 nm, for an Abbe number of 4.0, which doesn't count, since the crystal absorbs at or near those wavelengths.", "Sunlight (AM1.5G) offers 5.0 mA/cm² above the band gap of 2.61 eV, of which a film 500 nm thick on a mirror, with no reflection at its front, absorbs 3.7 by direct transitions. With only the radiative loss of a perfect absorber with that gap, a film's efficiency would be 7.9%."]}, "run_times": {"this_property": ["HSE06 single point with band energies (8 atoms, 45 k-points, bands at 6 k-points): 20 s on 16 vCPUs (Intel Xeon).", "r²SCAN+rVV10 single point with independent-particle optics (8 atoms, 54 k-points, 101 bands, k·p interpolation between the k-points): 40 s on 4 vCPUs (Intel Xeon).", "r²SCAN+rVV10 single point with independent-particle optics (8 atoms, 54 k-points, 1 k-point for the optics, 20 empty bands): 35 s on 4 vCPUs (Intel Xeon).", "Together these used 10 vCPU-minutes."]}}